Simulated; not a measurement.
{"formula": "Cs2RbCrH6", "space_group": "Fm-3m", "property": "refractive index and optical absorption", "method": {"name": "r²SCAN by independent particles, moved to HSE06's gap, without excitons, local fields, phonons or spin–orbit coupling", "program": "dft", "known_error": "We have no test on magnets, and in our tests on 54 other crystals with direct gaps over 1.2 eV, it missed the refractive index measured below the gap by 3% on average."}, "notes": ["In a magnet one shift for all transitions is crude, and those within an ion's own shell, which colour many such crystals, are missing.", "HSE06 can open a false gap in a magnetic chalcogenide, pnictide or intermetallic compound of V, Cr, Fe, Co or Ni that is really a metal, or make a real gap far too wide: in one of our tests three times the measured one.", "The onsets share the error of HSE06's gap. In our tests on 44 magnetic insulators of 3d metals, HSE06 missed the measured gap, mostly an edge of absorption, by 0.7 eV on average, and was usually too wide.", "The remaining notes are on the crystal's structure and ground state.", "r²SCAN can choose the wrong magnetic order, or give one to a crystal that really has none."], "caution": "The crystal's structure or ground state is in some doubt; see the notes after the results.", "values": {"refractive_index_at_long_wavelengths": 1.74, "electronic_permittivity": 3.02, "refractive_index_at_589_nm": 1.77, "abbe_number": 30, "onset_of_direct_absorption_at_1_per_μm_eV": 5.02, "onset_above_band_gap_eV": 0.25, "onset_of_direct_absorption_at_10_per_μm_eV": 5.71, "direct_absorption_at_589_nm_per_μm": 0, "efficiency_of_an_ideal_solar_cell_0.5_μm_thick_by_direct_absorption_percent": 0.0}, "structure": {"cell": {"a": 9.056}, "sites": [["Cs", "8c", 0.25, 0.25, 0.25], ["Rb", "4a", 0, 0, 0], ["Cr", "4b", 0.5, 0.5, 0.5], ["H", "24e", 0.3059, 0, 0]], "relaxed_in": "r²SCAN", "starting_structure": "a calculated one from the Alexandria database"}, "ground_state": {"method": "r²SCAN", "program": "dft", "energy_above_hull_meV_per_atom": 0, "magnetic_order": "antiferromagnetic"}, "notes_on_the_results": {"notes": ["Every transition is moved up by 1.48 eV, which makes the least direct gap 4.77 eV, as in HSE06. That is also its band gap.", "The transition across r²SCAN's least direct gap is forbidden or nearly so: its Kane energy 2|p|²/m is under 0.01 eV. The first transition at that point whose mean Kane energy is 1 eV or more lies 0.74 eV higher.", "Some polarisation reaches 1 per μm at 4.96 eV, and at 5.30 eV all of them do, a spread of 0.35 eV. In between, the strongest absorption falls back to 0.73 per μm, at 5.22 eV.", "Up to 12 eV, the mean ε₂, smoothed by 0.1 eV, has peaks of 7.0 at 6.3 eV, 3.3 at 7.4 eV, 3.2 at 8.9 eV and 1.8 at 10.6 eV.", "The remaining notes are on the crystal's structure and ground state.", "Without a U, the gap in r²SCAN of a compound with moments on an open d shell can be several times too narrow."]}, "run_times": {"this_property": ["HSE06 single point with band energies (20 atoms, 16 k-points, bands at 2 k-points, spin-polarised): 26 s on 16 vCPUs (Intel Xeon).", "r²SCAN single point with independent-particle optics (20 atoms, 108 k-points, 130 bands, k·p interpolation between the k-points, spin-polarised): 66 s on 16 vCPUs (Intel Xeon).", "r²SCAN single point with independent-particle optics (20 atoms, 108 k-points, 1 k-point for the optics, 46 empty bands, spin-polarised): 39 s on 16 vCPUs (Intel Xeon).", "Together these used 35 vCPU-minutes."]}}